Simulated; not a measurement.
{"formula": "Na2Hf2ZrS6", "space_group": "C2/m", "property": "plasma frequency and Fermi velocity", "method": {"name": "r²SCAN", "program": "The DFT code and BoltzTraP2 26.3.1", "known_error": "In our tests on 28 metals, its plasma frequencies missed the measured ones by 13% in the median and were mostly too high, most of all in the magnets Fe and FeSn, at 1.7 and 2.6 times the measured."}, "notes": ["BoltzTraP2 interpolated the bands from 728 irreducible k-points. The sums over the Fermi surface are at 300 K, without spin–orbit coupling. The plasma frequency is Drude's, unscreened. All electrons are taken to have one mean free path λ, which isn't calculated. Correlations that make electrons heavier are left out."], "values": {"plasma_frequency_eV": 3.41, "rms_fermi_velocity_1e5_m_per_s": 5.28, "resistivity_times_mean_free_path_1e-16_ohm_m2": 22.7, "lowest_plasma_frequency_eV": 0.93, "highest_plasma_frequency_eV": 4.14, "resistivity_times_mean_free_path_along_best_axis_1e-16_ohm_m2": 15.4, "resistivity_times_mean_free_path_along_worst_axis_1e-16_ohm_m2": 296}, "structure": {"cell": {"a": 6.288, "b": 10.914, "c": 7.133, "beta": 106.97}, "sites": [["Na", "4g", 0, 0.1655, 0], ["Hf", "4h", 0, 0.3337, 0.5], ["Zr", "2c", 0, 0, 0.5], ["S", "4i", 0.2662, 0, 0.2798], ["S", "8j", 0.2417, 0.1687, 0.7196]], "relaxed_in": "r²SCAN", "starting_structure": "a calculated one from the Alexandria database"}, "ground_state": {"method": "r²SCAN", "program": "dft", "energy_above_hull_meV_per_atom": 8, "magnetic_order": "none"}, "notes_on_the_results": {"notes": ["The plasma frequency is 4.14 eV along b, 4.10 along a and 0.93 normal to the ab plane, with a root mean square of 3.41. On their own k-mesh, these sums have 0.34 states per eV and atom at the Fermi level.", "The resistivity times λ is 15.4 × 10⁻¹⁶ Ω m² along b, 15.7 along a and 296 normal to the ab plane, with a harmonic mean of 22.7."]}, "run_times": {"this_property": ["r²SCAN single point with band energies, 5 runs (11 atoms, 200 k-points): from 12 s (bands at 257 k-points) to 33 s (bands at 320 k-points) on 16 vCPUs (Intel Xeon), summing to 1.7 min.", "BoltzTraP2, band interpolation and Boltzmann transport, 3 runs (11 atoms, 3 bands): from 3 s (257 irreducible k-points) to 4 s (728 irreducible k-points) on 4 vCPUs (AMD EPYC), summing to 11 s.", "Together these used 27 vCPU-minutes."]}}